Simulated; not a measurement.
{"formula": "Nb5Mo4Pd", "space_group": "P4/mmm", "property": "relaxed structure and formation energy", "method": {"name": "r²SCAN", "program": "dft", "known_error": "On alloys and other crystals with few anions or none in our tests, it missed measured formation enthalpies by 0.05 eV per atom and volumes by 1.5% on average. Its competing phases and elements may have used any of our builds. Put on one zero, their energies agreed within 0.13 meV per atom in nine of ten, but about one magnetic run in fifty ended in another state."}, "notes": ["A learned potential took the relaxation's first steps, and DFT finished it. No distortion of lower symmetry was looked for, except any that an order of spins or orbitals brings, so the crystal may be unstable against one.", "The hull is built from a list of measured and predicted phases of these elements, in the same method. Most of those were relaxed by a learned potential and then loosely by DFT, which in a few left the potential's cell as it was.", "In our tests the cohesive energies of 22 transition metals missed by 0.4 eV per atom on average, and a compound carries its elements' errors in proportion.", "The states at the Fermi level are averaged over about 0.1 eV.", "A label such as Nb1 counts that element's sites, in the structure's order.", "The formation energy is relative to bcc Nb, bcc Mo and fcc Pd (ferromagnetic in r²SCAN, unlike the real metal; the moments lower that metal by about 10 meV per Pd atom).", "Our list of phases has no other structure of this formula, so none was compared."], "structure": {"cell": {"a": 3.238, "c": 15.952}, "sites": [["Nb", "1a", 0, 0, 0], ["Nb", "2g", 0, 0, 0.2008], ["Nb", "2g", 0, 0, 0.3961], ["Mo", "2h", 0.5, 0.5, 0.1002], ["Mo", "2h", 0.5, 0.5, 0.3029], ["Pd", "1d", 0.5, 0.5, 0.5]], "relaxed_in": "r²SCAN", "before_relaxation": {"source": "a calculated one from the Alexandria database", "space_group": "P4/mmm", "cell": {"a": 3.253, "c": 16.068}, "sites": [["Nb", "1a", 0, 0, 0], ["Nb", "2g", 0, 0, 0.2006], ["Nb", "2g", 0, 0, 0.3958], ["Mo", "2h", 0.5, 0.5, 0.0999], ["Mo", "2h", 0.5, 0.5, 0.3024], ["Pd", "1d", 0.5, 0.5, 0.5]]}}, "values": {"formation_energy_eV_per_atom": -0.126, "energy_above_hull_meV_per_atom": 48, "cohesive_energy_eV_per_atom": 6.0, "band_gap_eV": 0.0, "states_at_fermi_level_per_eV_per_atom": 0.86, "unenhanced_sommerfeld_coefficient_mJ_per_K2_per_mol_of_atoms": 2.03, "density_g_per_cm3": 9.48, "volume_Å3_per_atom": 16.72, "magnetic_order": "none", "dimensions_of_bonding": 3, "is_polar": false, "nearest_neighbours_Å": {"Nb–Mo": 2.73, "Nb–Pd": 2.83}, "neighbours": {"Nb1": "8 Mo at 2.79 Å and 6 Nb (2 at 3.20 and 4 at 3.24 Å)", "Nb2": "8 Mo (4 at 2.80 and 4 at 2.81 Å) and 6 Nb (1 at 3.12, 1 at 3.20 and 4 at 3.24 Å)", "Nb3": "4 Mo at 2.73 Å, 4 Pd at 2.83 Å and 6 Nb (1 at 3.12, 4 at 3.24 and 1 at 3.31 Å)", "Mo1": "8 Nb (4 at 2.79 and 4 at 2.80 Å) and 6 Mo (1 at 3.20, 1 at 3.23 and 4 at 3.24 Å)", "Mo2": "8 Nb (4 at 2.73 and 4 at 2.81 Å), 1 Pd at 3.14 Å and 5 Mo (1 at 3.23 and 4 at 3.24 Å)", "Pd": "8 Nb at 2.83 Å, 2 Mo at 3.14 Å and 4 Pd at 3.24 Å"}, "lowest_mixture_of_other_formulas": [{"formula": "Nb5Mo4", "space_group": "P-3m1", "share_of_atoms": 0.45, "formation_energy_eV_per_atom": -0.125, "structure_is_by_analogy": true}, {"formula": "NbMo", "space_group": "Pm-3m", "share_of_atoms": 0.4, "formation_energy_eV_per_atom": -0.13, "structure_is_from": "OQMD"}, {"formula": "NbPd2", "space_group": "Immm", "share_of_atoms": 0.15, "formation_energy_eV_per_atom": -0.436, "structure_is_from": "the Materials Project"}], "energy_above_that_mixture_meV_per_atom": 48}, "notes_on_the_results": {"notes": ["No lower state came from starting with parallel or opposed spins."]}, "run_times": {"relaxation_and_ground_state": ["The learned potential PET-MAD, first guess at the structure, which DFT may not use (10 atoms): 17 s on 4 vCPUs (AMD EPYC).", "r²SCAN single point, 16 runs (10 atoms): from 11 s (256 k-points, light settings) to 31 s (256 k-points, spin-polarised, light settings) on 4 vCPUs (AMD EPYC), summing to 5.6 min.", "r²SCAN single point, 4 runs (20 atoms, 128 k-points, spin-polarised, light settings): 10 to 16 s each on 16 vCPUs (AMD EPYC), summing to 52 s.", "r²SCAN relaxation (10 atoms, 256 k-points, 5 steps): 10 s on 16 vCPUs (AMD EPYC).", "r²SCAN single point with band energies (10 atoms, 288 k-points, bands at 141 k-points): 12 s on 16 vCPUs (AMD EPYC).", "Together these used 43 vCPU-minutes."]}}